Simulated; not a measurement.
{"formula": "PtGeS4", "space_group": "P2/m", "property": "Bader charges", "method": {"name": "r²SCAN+rVV10, with Bader's analysis of the density", "program": "our DFT code", "known_error": "In our tests on over 100 crystals, our DFT code's and VASP's mean charges of an element differed by 0.01 e in the median, and by about 0.3 e at most, in perchlorates, where our DFT code's match a calculation with all the electrons."}, "notes": ["Sites are numbered by element in the order of the structure's list, and are given only where an element's atoms differ by 0.05 e or more.", "A Bader charge is not an oxidation state: in a salt it's usually smaller, and in an alloy it also counts how the atoms share the space.", "Our own script averages the atoms' charges, and gives any maximum of the density on a bond between two like atoms of a non-metal or metalloid to those atoms.", "The values leave out spin–orbit coupling.", "The remaining notes are on the crystal's structure and ground state.", "The gap in r²SCAN+rVV10 is typically 20 to 30% too narrow, by our tests."], "caution": "The crystal's structure or ground state is in some doubt; see the notes after the results.", "structure": {"cell": {"a": 5.992, "b": 3.482, "c": 5.601, "beta": 91.1}, "sites": [["Pt", "1a", 0, 0, 0], ["Ge", "1e", 0.5, 0.5, 0], ["S", "2m", 0.3325, 0, 0.2396], ["S", "2n", 0.1613, 0.5, 0.7718]], "relaxed_in": "r²SCAN+rVV10", "starting_structure": "a calculated one from the Open Quantum Materials Database"}, "values": {"mean_charges_e": {"Pt": 0.55, "Ge": 1.4, "S": -0.49}, "charges_of_unlike_sites_e": {"S1": -0.58, "S2": -0.39}, "mean_basin_volumes_Å3": {"Pt": 15.4, "Ge": 10.8, "S": 22.6}}, "ground_state": {"method": "r²SCAN+rVV10", "program": "our DFT code", "energy_above_hull_meV_per_atom": 13, "magnetic_order": "none"}, "notes_on_the_results": {"notes": ["The remaining notes are on the crystal's structure and ground state.", "The crystal's relaxation moved far from the starting structure."]}, "run_times": {"this_property": ["Our DFT code, r²SCAN+rVV10 single point with Bader charges (6 atoms, 320 k-points): 16 s on 4 vCPUs (AMD EPYC)."]}}